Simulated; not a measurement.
{"material": "A free film of antipolar orthorhombic (Pbca) HfO2 with (100) faces, 2 layers of cations thick, at its crystal's own lattice, bare", "series": ["A free film of HfO2 with faces that come from the fluorite cube's {100}, 2 layers of cations thick, at its crystal's own lattice, bare. What changes is the phase and its face.", "A free film of antipolar orthorhombic (Pbca) HfO2 with (100) faces, at its crystal's own lattice, bare. What changes is the thickness.", "A free film of a compound in the phase antipolar orthorhombic (Pbca) with (100) faces, 2 layers of cations thick, at its crystal's own lattice, bare. What changes is the compound."], "method": "Plane-wave PAW DFT in VASP 6.6.1, with static nuclei and a 600 eV cutoff, on a neutral periodic film of Hf4O8 with 14 Å of vacuum and a dipole correction. It was cut from the crystal's r²SCAN+rVV10 structure (indexed on a cell of 9.976, 5.215 and 5.042 Å at 90.0°, 90.0° and 90.0°), with a face of 5.042 × 5.215 Å at 90.0°. Energies are on a 2×2 k-mesh that is shifted off Γ. Levels are on a 2×2 one with Γ, which can miss a band's edge, and so are HSE06's energies, as differences from r²SCAN+rVV10's. One-shot HSE06 is HSE06's energy and levels on r²SCAN+rVV10's orbitals, without self-consistency. There is no vibrational energy, substrate or electrode. The learned potential PET-MAD, with an electrostatic term of ours, relaxed 285 arrangements of a face on 2 cuts of the crystal, with the inside held, and then 28 whole films. It also relaxed 12 starts made from the forms that like films take at another thickness or strain, in a smaller cell or in a like compound. With steps from PET-MAD, r²SCAN+rVV10 relaxed 2 structures, and this is the lowest that keeps the phase. The others ended -1.50 eV from it. No larger cell was searched, and no other phase unless this film or a like one fell into it. Every atom was free, with no symmetry. The other functionals' values are single points on that structure and on its crystal's. By our own marks, a film keeps its phase if at most a twentieth of its middle layers' bonds break, as few are new, and as vectors they lie within 0.35 Å of the crystal's on average. A bond that moves by over 1.2 Å counts as broken.", "known_errors": ["r²SCAN+rVV10's bare surface energies, as means over Wulff shapes, against 17 measured on oxides, nearly all by calorimetry on powders: 28% off on average (our mark is 25%), and 7 are too large in size; the changes between them are 79% off (mark 50%), and 37 of 49 go the right way. This missed our marks. The measurements disagree too: monoclinic ZrO2 has 3.45 J/m² by its heat of solution (Radha et al., 2009), and 1.93 by that of adsorbing water (Drazin and Castro, 2015).", "r²SCAN+rVV10's shifts of the outer atoms, against 18 from diffraction on TiO2, Al2O3, MgO and ZnO: 64% off on average (our mark is 40%), and 12 are too large in size; 16 of 18 have the right sign. This missed our marks.", "The crystals' ionisation energies in HSE06, one-shot or self-consistent, against 9 from photoemission on oxides and GaN: 7% off on average (our mark is 10%), and 3 are too large in size; the changes between them are 71% off (mark 50%), and 24 of 27 go the right way. This missed our marks.", "A search with twice the effort, from another seed, found a lower form, by over 0.02 J/m², in 0 of 40 bare films that keep their phase. The largest gain was 0.00 J/m², or 0% of their mean surface energy.", "The records give the forms so found, but a film with no such start may have missed as much.", "In PBEsol, Quantum ESPRESSO's energies for each area differ from VASP's by 1.1% on average, in 82 of our bare films.", "On average over the 348 of our bare HfO2 films that had both, one-shot HSE06 differs from self-consistent HSE06 by 0.3% in the energy for each area, +0.05 eV (+0.6%) in the ionisation energy and +0.13 eV (+2.5%) in the gap.", "Another code, our DFT code, with its own PAW files, puts the polar, antipolar and tetragonal crystals' r²SCAN+rVV10 energies over the monoclinic's within 2.1 meV per cation of VASP's, and within 3.5%."], "doubts": ["Some of these results are doubtful; see the notes after them."], "thickness_at_the_crystal's_density_nm": 0.5, "r²SCAN+rVV10_phase": "Of the 16 bonds that its middle has as cut, it has broken 0, and it has made 0 new. As vectors they lie 0.29 Å from the crystal's. The coordination there is 5.4. So it keeps its phase. It is only metastable, as another film that was found lies 1.50 eV a cell (376 meV per cation) lower in r²SCAN+rVV10, at the same lattice. Of the 16 bonds that that one's middle has as cut, it has broken 6, and it has made 0 new. As vectors they lie 0.83 Å from the crystal's. The coordination there is 4.8. So it has left its phase, as it was cut.", "energies": {"about": "The film's energy over that of its crystal, for the area of its two faces, so it's their mean.", "surface_energy_J_per_m2": {"r²SCAN+rVV10": 2.189, "r²SCAN": 1.949, "PBEsol": 1.785, "LDA": 1.996, "one-shot HSE06": 1.785, "HSE06": 1.779, "spread_as_percent_of_the_main_value": 19}, "the_compound's_usual_phase": "monoclinic (P2₁/c)", "the_film's_energy_over_that_phase's_crystal_meV_per_cation": {"r²SCAN+rVV10": 1820.0, "r²SCAN": 1643.7, "PBEsol": 1507.1, "LDA": 1666.8, "one-shot HSE06": 1521.6, "HSE06": 1517.2}, "its_own_crystal's_part_of_that_meV_per_cation": {"r²SCAN+rVV10": 24.0, "r²SCAN": 44.1, "PBEsol": 42.3, "LDA": 28.9, "one-shot HSE06": 56.9, "HSE06": 57.8}}, "r²SCAN+rVV10_stress": {"about": "The film's stress beyond its crystal's, as the mean of its two faces. It's positive where a face would shrink, and x is along the cell's first axis.", "surface_stress_N_per_m": {"xx": -3.81, "yy": -0.19, "xy": 0.0}}, "levels_eV": {"the_top's_vacuum_over_the_bottom's": {"r²SCAN+rVV10": 0.0, "r²SCAN": 0.0, "PBEsol": 0.0, "LDA": 0.0, "HSE06": 0.0}, "about_the_edges": "Against the vacuum beside each face. The film's own edges are its last filled and first empty levels, wherever in the film they lie. The crystal's edges are those of the bulk, placed by the mean potential at the middle layers' cations, so they leave out surface states and confinement.", "the_film's_own_edges": {"r²SCAN+rVV10": {"top": {"ionisation_energy": 7.52, "electron_affinity": 3.12}, "bottom": {"ionisation_energy": 7.52, "electron_affinity": 3.12}, "gap": 4.39}, "one-shot HSE06": {"top": {"ionisation_energy": 8.26, "electron_affinity": 2.76}, "bottom": {"ionisation_energy": 8.26, "electron_affinity": 2.76}, "gap": 5.51}, "HSE06": {"top": {"ionisation_energy": 8.25, "electron_affinity": 2.85}, "bottom": {"ionisation_energy": 8.25, "electron_affinity": 2.85}, "gap": 5.4}}, "the_crystal's_edges": {"r²SCAN+rVV10": {"top": {"ionisation_energy": 7.54, "electron_affinity": 2.62}, "bottom": {"ionisation_energy": 7.54, "electron_affinity": 2.62}, "gap": 4.92}, "one-shot HSE06": {"top": {"ionisation_energy": 8.3, "electron_affinity": 2.12}, "bottom": {"ionisation_energy": 8.3, "electron_affinity": 2.12}, "gap": 6.18}, "HSE06": {"top": {"ionisation_energy": 8.31, "electron_affinity": 2.22}, "bottom": {"ionisation_energy": 8.31, "electron_affinity": 2.22}, "gap": 6.09}}}, "r²SCAN+rVV10_structure": {"about": "Coordinations are Hoppe's effective ones, with their weighted bond lengths. An anion's charge is Bader's, with its hydrogens'. A face's anions are those down to 1.2 Å under its outer layer of cations.", "space_group_within_0.05_A": "P2_1/c", "its_cut_leaves_two_like_faces": true, "the_crystal": {"coordination": 6.9, "bond_A": 2.132, "bader_charge_e": 2.66, "anions": ["8 O on 3 cations at 2.10 Å, -1.32 e", "8 O on 4 cations at 2.17 Å, -1.34 e"]}, "layers_of_cations_from_the_top": {"coordination": [5.4, 5.4], "bond_A": [2.063, 2.063], "bader_charge_e": [2.55, 2.55]}, "spacings_between_them_A": [2.131], "their_changes_from_the_crystal's_percent": [-7.3], "each_face's_anions_and_any_foreign_ones_inside": {"top": ["2 O on 2 cations at 1.96 Å, -1.21 e", "2 O on 4 cations at 2.18 Å, -1.34 e"], "bottom": ["2 O on 2 cations at 1.96 Å, -1.21 e", "2 O on 4 cations at 2.18 Å, -1.34 e"]}, "cell_A": [[5.042, 0.0, 0.0], [0.0, 5.215, 0.0], [0.0, 0.0, 18.1]], "fractional_positions": {"O": "0.5877 0.3426 0.6144; 0.0877 0.1571 0.6144; 0.5167 0.7624 0.5223; 0.0167 0.7373 0.5222; 0.9838 0.2624 0.4778; 0.4838 0.2374 0.4777; 0.9128 0.8426 0.3856; 0.4128 0.6572 0.3856", "Hf": "0.2626 0.4280 0.5589; 0.7626 0.0717 0.5589; 0.2379 0.9280 0.4411; 0.7379 0.5717 0.4411"}}, "notes_on_the_results": {"doubts": ["Any faces with which it leaves its phase are passed over, so its faces needn't be those that it has at other thicknesses.", "No barrier towards the lower film was calculated, so this one may only rest on a shoulder on the way there."]}, "run_times": ["a crystal's r²SCAN+rVV10 relaxation in VASP, with steps from PET-MAD, 3 runs (12 to 24 atoms): 415 to 482 s each on 16 vCPUs (AMD EPYC).", "a search of the faces with the learned potential PET-MAD, 3 runs (12 atoms): 67 to 127 s each on 16 vCPUs (AMD EPYC, Intel Xeon).", "a film's r²SCAN+rVV10 relaxation in VASP, with steps from PET-MAD, 2 runs (12 atoms): 216 to 264 s each on 8 vCPUs (AMD EPYC).", "relaxations with the learned potential PET-MAD, 4 runs (12 atoms): 15 to 37 s each on 8 vCPUs (AMD EPYC, Intel Xeon).", "a film's single points in VASP, in r²SCAN+rVV10, r²SCAN, PBEsol and the LDA, with Bader's charges by critic2 (12 atoms): 194 s on 8 vCPUs (AMD EPYC).", "a film's one-shot HSE06 single point in VASP, after one in r²SCAN+rVV10 (12 atoms): 83 s on 16 vCPUs (AMD EPYC).", "a film's HSE06 single point in VASP, after one in r²SCAN+rVV10 (12 atoms): 288 s on 16 vCPUs (AMD EPYC).", "a crystal's single points in VASP, in r²SCAN+rVV10, r²SCAN, PBEsol and the LDA, with Bader's charges by critic2 (24 atoms): 301 s on 8 vCPUs (AMD EPYC).", "a crystal's one-shot HSE06 single point in VASP, after one in r²SCAN+rVV10, 2 runs (24 atoms): 127 to 238 s each on 16 vCPUs (AMD EPYC, Intel Xeon).", "a crystal's HSE06 single point in VASP, after one in r²SCAN+rVV10, 3 runs (12 to 24 atoms): 583 to 3,796 s each on 32 vCPUs (AMD EPYC).", "a crystal's single points in VASP, in r²SCAN+rVV10, r²SCAN, PBEsol and the LDA, with Bader's charges by critic2, 2 runs (12 to 24 atoms): 176 to 325 s each on 16 vCPUs (AMD EPYC).", "a crystal's one-shot HSE06 single point in VASP, after one in r²SCAN+rVV10 (12 atoms): 135 s on 8 vCPUs (AMD EPYC).", "a crystal's r²SCAN+rVV10 relaxation in VASP, with steps from PET-MAD, 6 runs (12 atoms): 264 to 519 s each on 8 vCPUs (AMD EPYC)."]}